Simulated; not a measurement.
{"formula": "ZrTi2", "space_group": "Cmcm", "property": "relaxed structure and formation energy", "method": {"name": "r²SCAN", "program": "dft", "known_error": "On alloys and other crystals with few anions or none in our tests, it missed measured formation enthalpies by 0.05 eV per atom and volumes by 1.5% on average. Its competing phases and elements may have used one too. Put on one zero, their energies agreed within 0.13 meV per atom in nine of ten, but about one magnetic run in fifty ended in another state."}, "notes": ["A learned potential took the relaxation's first steps, and DFT finished it. No distortion of lower symmetry was looked for, except any that an order of spins or orbitals brings, so the crystal may be unstable against one.", "The hull is built from a list of measured and predicted phases of these elements, in the same method. Most of those were relaxed by a learned potential and then loosely by DFT, which in a few left the potential's cell as it was.", "In our tests the cohesive energies of 22 transition metals missed by 0.4 eV per atom on average, and a compound carries its elements' errors in proportion.", "The states at the Fermi level are averaged over about 0.1 eV.", "The formation energy is relative to ω-Zr (lower in r²SCAN than its usual form) and ω-Ti (lower in r²SCAN than its usual form)."], "caution": "Some of these results are doubtful; see the notes after them.", "structure": {"cell": {"a": 9.351, "b": 5.201, "c": 4.795}, "sites": [["Zr", "4c", 0, 0.1959, 0.25], ["Ti", "8g", 0.1775, 0.6692, 0.25]], "relaxed_in": "r²SCAN", "before_relaxation": {"source": "a calculated one from the Open Quantum Materials Database", "space_group": "Cmcm", "cell": {"a": 9.537, "b": 5.092, "c": 4.742}, "sites": [["Zr", "4c", 0, 0.2118, 0.25], ["Ti", "8g", 0.181, 0.677, 0.25]]}}, "values": {"formation_energy_eV_per_atom": 0.047, "energy_above_hull_meV_per_atom": 47, "cohesive_energy_eV_per_atom": 4.97, "band_gap_eV": 0.0, "states_at_fermi_level_per_eV_per_atom": 0.88, "unenhanced_sommerfeld_coefficient_mJ_per_K2_per_mol_of_atoms": 2.09, "density_g_per_cm3": 5.32, "volume_Å3_per_atom": 19.43, "magnetic_order": "antiferromagnetic", "kind_of_order_is_decided_in_this_method": false, "net_moment_μB_per_formula_unit": 0.0, "dimensions_of_bonding": 3, "is_polar": false, "nearest_neighbours_Å": {"Ti–Ti": 2.88, "Zr–Ti": 2.97}, "neighbours": {"Zr": "10 Ti at 2.97 to 3.20 Å and 2 Zr at 3.15 Å [anticuboctahedron]", "Ti": "7 Ti at 2.88 to 3.32 Å and 5 Zr at 2.97 to 3.20 Å [anticuboctahedron]"}, "lowest_mixture_of_other_formulas": [{"formula": "Ti", "share_of_atoms": 0.667}, {"formula": "Zr", "share_of_atoms": 0.333}], "energy_above_that_mixture_meV_per_atom": 47}, "notes_on_the_results": {"notes": ["Another structure of this formula, one from the Materials Project in space group P6/mmm, lies 15 meV per atom below the crystal. That structure has a formation energy of 0.033 eV per atom and 19.6 Å³ per atom, and is listed with 3 atoms in its primitive cell. On its own mesh of k-points, that structure's gap is zero in r²SCAN.", "The magnetic order is undecided, since the lowest states are too close to rank with confidence. DFT often gives a metal weak moments that the real one lacks, so this one's may not be real."]}, "run_times": {"relaxation_and_ground_state": ["The learned potential PET-MAD, first guess at the structure, which DFT may not use (6 atoms): 17 s on 4 vCPUs (AMD EPYC).", "r²SCAN single point, 12 runs: from 8 s (6 atoms, 300 k-points, light settings) to 27 s (12 atoms, 150 k-points, spin-polarised, light settings) on 4 vCPUs (AMD EPYC), summing to 3.4 min.", "r²SCAN single point (6 atoms, 768 k-points, spin-polarised): 23 s on 16 vCPUs (AMD EPYC).", "r²SCAN relaxation, 2 runs (6 atoms, 336 k-points): 20 s (6 steps) and 25 s (8 steps) on 4 vCPUs (AMD EPYC).", "r²SCAN relaxation (6 atoms, 768 k-points, spin-polarised, 5 steps): 37 s on 16 vCPUs (AMD EPYC).", "r²SCAN single point with band energies (6 atoms, 768 k-points, bands at 516 k-points, spin-polarised): 36 s on 16 vCPUs (AMD EPYC).", "Together these used 43 vCPU-minutes."]}}